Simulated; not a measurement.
{"formula": "SrMg8Ga4", "space_group": "I4/mmm", "property": "optical response and colour of a metal", "method": {"name": "r²SCAN", "program": "dft", "known_error": "In our tests on 21 metals, its reflectance near 633 nm missed the measured one by 4 percentage points in the median, but by 19 to 28 in copper, TiN and AuAl₂, and in an earlier test by 38 in VN."}, "notes": ["The spectrum is that of independent particles, without local fields or spin–orbit coupling. The free electrons' damping isn't calculated, but taken as 0.1 eV. The transitions between bands are smeared by 0.1 eV, and their lifetimes, which would smooth peaks and dips, are left out.", "A reflectance is a flat surface's at normal incidence, and the colour is that of its mirror reflection in daylight. They and ε are means over polarisations. The film is free-standing and has that mean ε, and the sunlight is AM1.5G. The sphere is far smaller than the wavelength, and a value for a range is a mean over photon energy.", "The lowest plasmon is taken as the first energy at which ε₁ rises through zero with an ε₂ under 2, or under 5 if that zero is sharp. The strongest peak of energy loss can lie far higher. Over 8 eV ε₁ often grazes zero, so the plasmon can be many eV wide, and another zero could have counted. Its energy hasn't been tested against measurement."], "structure": {"cell": {"a": 9.833, "c": 5.737}, "sites": [["Sr", "2a", 0, 0, 0], ["Mg", "8i", 0.3508, 0, 0], ["Mg", "8j", 0.2814, 0.5, 0], ["Ga", "8f", 0.25, 0.25, 0.25]], "relaxed_in": "r²SCAN", "starting_structure": "a calculated one from the Alexandria database"}, "values": {"unscreened_plasma_energy_of_free_electrons_eV": 5.62, "least_unscreened_plasma_energy_over_polarisations_eV": 4.49, "polarisation_of_plasmon_and_onset": "along c", "lowest_plasmon_eV": 11.95, "interband_onset_eV": null, "reflectance_percent": {"450 nm": 75, "550 nm": 74, "633 nm": 76, "650 nm": 76}, "permittivity_at_633_nm": {"ε1": -20, "ε2": 22}, "interband_ε2": {"0.5 eV": 97, "0.75 eV": 57, "1 eV": 49, "1.25 eV": 42, "1.5 eV": 37, "2 eV": 21, "3 eV": 9.2, "5 eV": 2.2}, "plasmonic_quality_−ε1/ε2_at_633_nm": 0.91, "colour_CIELAB": {"L*": 89, "a*": 1, "b*": 0, "C*": 1}, "sunlight_absorbed_by_an_opaque_piece_percent": 23, "daylight_through_a_10_nm_film_percent": 18, "width_of_hyperbolic_range_eV": 0.0, "absorption_of_a_small_sphere_in_water_um2_per_um3": {"400 to 700 nm": 10, "700 to 1350 nm": 2.4}, "mean_interband_ε2_from_800_to_2500_nm": 52}, "ground_state": {"method": "r²SCAN", "program": "dft", "energy_above_hull_meV_per_atom": 45, "magnetic_order": "none"}, "notes_on_the_results": {"notes": ["The free electrons' plasma energy is 5.62 eV (4.5 across c and 7.4 along c). The plasmon is given for light polarised along c, where the crystal conducts best. With the transitions between bands, the lowest plasmon lies at 11.95 eV, where that polarisation's ε₁ rises through zero and ε₂, with the free electrons' part, is 0.09.", "For light polarised along c, the ε₂ of the transitions between bands is already over 1 at 0.3 eV, the lowest energy that is looked at, so no onset is given. A clear window, in which it stays under 1 just above the plasmon, is looked for only where the plasmon lies under 5 eV.", "At 633 nm, depending on the polarisation, it reflects 74% across c and 78% along c, a contrast of 4 points.", "The absorption of a small sphere of it in water has no strong, clear peak between 0.5 and 5 eV, but rises to 157 μm² per μm³ by 5 eV. The sphere's plasmon needs ε₁ near −3.5 and a small ε₂."]}, "run_times": {"this_property": ["r²SCAN single point with independent-particle optics (13 atoms, 256 k-points, 128-point k-mesh for the optics, 156 bands, k·p interpolation between the k-points): 1.9 min on 4 vCPUs (AMD EPYC)."]}}